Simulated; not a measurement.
{"step": "RhCl3* + SiH3* → RhCl2* + SiH3Cl*", "face": "MnP-type RhSi(011)", "about": "Part of a network of reactions for the thermal atomic layer deposition of RhSi on itself. The slab was cut from the crystal at rev-vdW-DF2's lattice (a = 5.570, b = 3.107, c = 6.393 Å), and is 7.0 Å thick, with its lowest 50% of atoms held and Si outermost. In rev-vdW-DF2 it had the lowest surface energy of 38 endings of 9 low-index faces that aren't polar, each in its smallest cell, at chemical potentials midway between those of the film's equilibria with its two neighbouring solids. In rev-vdW-DF2's tests of this slab with Cl, CO and an adatom, a finer k-mesh than the energies' moved an energy of adsorption by up to 0.02 eV (1.2%), and more held layers by 0.05 eV (3.8%), where the percentages are of those energies' mean size. The film is taken to be this form of the crystal, though it may grow in another, or be amorphous.", "method": "Plane-wave PAW DFT in our DFT code. rev-vdW-DF2 made the structures and vibrations, from starts that learned potentials proposed, and r²SCAN+rVV10, optB88-vdW and RPBE are single points on those structures. optB88-vdW is close kin to rev-vdW-DF2, so their agreement shows little, and RPBE has no dispersion, so it binds large fragments too weakly. A star marks what is adsorbed. Each fragment is alone in its cell on a clean face, where a film that grows is crowded and rough. Energies are electronic, with no zero-point energy unless they say so. The slab is Rh48Si48, with its lowest 48 atoms held, in a cell of 1.58 nm² by 22.5 Å, with a dipole correction. Its k-mesh is 2×2 shifted for structures and 2×2 shifted for energies, which are extrapolated from a Gaussian smearing of 0.2 eV. Each energy had a search for lower electronic states. rev-vdW-DF2's also tested for a magnet, and the other methods have spin only where it found one. Wavenumbers are with the slab held still, so by the reduced mass the stretch of a bond to one of its atoms is too low, by up to about half where that atom is much the lighter. Reactants and products are each at their lowest found, and apart, from runs that aren't among those timed here. For a metal complex that any cycle doses, a whole silane, H2, O2, O3 and N2O, that is only among the forms in which it lands from the gas. Atoms count as bonded within 1.22 times the sum of their covalent radii plus 0.1 Å, and hollows of different stacking aren't told apart.", "search": "The learned potential PET-MAD began 36 scans and 80 guesses with the bonds half made, and refined the lowest, which it also tried at 24 other places. Another learned potential climbed from 32 copies of the lowest tops. DFT tried 1 of the lowest paths, and a lower one may exist. Moves between sites and conformers are taken to be faster than the step. One calculator jumped between all these structures, which is the likely cause of any warning on its trajectory's energy.", "known_errors": ["Against 15 barriers of small molecules on Ru, Rh, Ir and NiAl, derived from measurements (three are those of functionals that match molecular beams, one of them RPBE), the mean absolute error was 0.41 eV (46% of the mean size) in rev-vdW-DF2, 0.50 (55%) in r²SCAN+rVV10, 0.35 (39%) in optB88-vdW and 0.16 (18%) in RPBE. On average rev-vdW-DF2 put the 7 from the gas 0.56 eV (77%) too low, the 5 splittings on the surface 0.29 eV (31%) too low and the 3 recombinations 0.28 eV (22%) too high. In rev-vdW-DF2, 29 differences between them of over 0.2 eV (0.87 on average) were 58% off, and 86% had the right sign. So rev-vdW-DF2 missed our pass mark (0.2 eV and 25%, with differences under 50% off and 85% right in sign). RPBE met it. Trends between faces are barely tested. No measured case had a halogen, a precursor or a large ligand, or was on Mo or a silicide.", "In all 26 whole reactions that were checked against tabulated enthalpies (of metal halides, carbonyls and RuO₄), all four methods put the way from the gaseous precursor to the film too far uphill, by a mean 1.6 to 1.9 eV a molecule (47% to 57% of the mean size). Their spread doesn't show this error, and how it's shared among the steps is unknown.", "A random 162 steps were searched again on PET-MAD alone, about three times as hard and from another seed. In rev-vdW-DF2 its top was over 0.1 eV lower (about 14% of a typical barrier) in 24, and that much higher in 11. Only 10 of the lower ones were converged saddles that lead to the products, and those were at most 0.5 eV lower.", "As a test of the program alone, VASP made r²SCAN+rVV10 single points on the same structures for 1099 steps of smaller fragments without spin. Its barriers differed from our DFT code's by a mean 0.004 eV (0.6% of their mean size), and by at most 0.03."], "outcome": "The top is a saddle that was converged on DFT's forces, with a negative curvature along its mode. DFT relaxations from its two sides gave the structures before and after it. Those could stop at 0.05 eV/Å, so either may be a shelf and no true minimum.", "top_above_the_reactants_eV": {"rev-vdW-DF2": 0.17, "r²SCAN+rVV10": 0.11, "optB88-vdW": 0.21, "RPBE": 0.27, "range": "0.16 eV, 84% of their mean size (0.10 eV without RPBE)"}, "reaction_energy_eV": {"rev-vdW-DF2": 0.27, "r²SCAN+rVV10": 0.36, "optB88-vdW": 0.3, "RPBE": 0.27, "range": "0.09 eV, 30% of their mean size (0.09 eV without RPBE)", "signs": "agree"}, "rates": {"about": "By transition-state theory, at kT/h over the highest in free energy of the top and the two sides, with no tunnelling, diffusion or count of equivalent paths. Where two fragments meet, a constant is per site, and is to be multiplied by both coverages. The adsorbate's atoms vibrate harmonically on a rigid slab, with imaginary modes and those under 50 cm⁻¹ raised to that, which understates the entropy of what is loosely bound.", "°C": [200, 300, 400], "forward": {"rev-vdW-DF2_zero_point_change_to_the_top_eV": -0.05, "rev-vdW-DF2_prefactor_over_the_top_at_300_°C_per_s": "3.7e+12", "log10_rate_constant_per_s": {"rev-vdW-DF2": [10.7, 11.3, 11.7], "r²SCAN+rVV10": [9.7, 10.5, 11.0], "optB88-vdW": [10.3, 11.0, 11.4], "RPBE": [10.1, 10.6, 10.9], "range": [1.0, 0.8, 0.8], "range_without_RPBE": [1.0, 0.8, 0.7]}}, "backward": {"rev-vdW-DF2_zero_point_change_to_the_top_eV": -0.05, "rev-vdW-DF2_prefactor_over_the_top_at_300_°C_per_s": "9.9e+11", "log10_rate_constant_per_s": {"rev-vdW-DF2": [13.0, 13.1, 13.1], "r²SCAN+rVV10": [13.0, 13.1, 13.1], "optB88-vdW": [13.0, 13.1, 13.1], "RPBE": [12.5, 12.4, 12.4], "range": [0.5, 0.7, 0.7], "range_without_RPBE": [0.0, 0.0, 0.0]}}}, "in_rev-vdW-DF2": {"apart": {"RhCl3*": "Rh to 2 Rh and 2 Si; Cl to 1 Rh (×2); Cl to 1 Si", "SiH3*": "Si to 2 Rh; H to 1 Rh", "RhCl2*": "Rh to 4 Rh and 2 Si; Cl to 1 Rh (×2)", "SiH3Cl*": "Si to 1 Rh; H to 1 Rh"}, "along_the_path": {"before": {"eV_against_the_top_on_the_structures_mesh": -0.09, "parting_Rh1–Cl2_Å": 2.41, "forming_Cl2–Si5_Å": 3.4, "bonded": "Rh to 2 Rh and 2 Si; Cl to 1 Rh (×2); Cl to 1 Si; Si to 2 Rh and 1 Si; H to 1 Rh; H to 1 Si"}, "top": {"eV_against_the_top_on_the_structures_mesh": 0.0, "parting_Rh1–Cl2_Å": 2.44, "forming_Cl2–Si5_Å": 2.82, "bonded": "Rh to 2 Rh and 2 Si; Cl to 1 Rh (×2); Cl to 1 Si; Si to 2 Rh and 1 Si; H to 1 Rh; H to 1 Si"}, "after": {"eV_against_the_top_on_the_structures_mesh": -0.57, "parting_Rh1–Cl2_Å": 3.91, "forming_Cl2–Si5_Å": 2.11, "bonded": "Rh to 2 Rh and 2 Si; Cl to 1 Rh; Cl to 1 Si; Si to 2 Rh; H to 1 Rh; H to 1 Si"}}, "at_the_top": {"bonds_to_the_slab_Å": {"Rh1–Si(s)": [2.22, 2.58], "Rh1–Rh(s)": [2.78, 2.86], "Cl2–Rh(s)": [2.71], "Cl3–Rh(s)": [2.76], "Cl4–Si(s)": [2.18], "Si5–Rh(s)": [2.3, 2.53], "Si5–Si(s)": [2.75], "H7–Rh(s)": [1.89], "H8–Si(s)": [1.59]}, "own_bonds_Å": {"Rh1–Cl2": 2.44, "Rh1–Cl3": 2.33, "Rh1–Cl4": 2.67, "Si5–H6": 1.48, "Si5–H7": 1.62}, "bader_charge_e": -1.7, "bader_charges_e": {"Rh1": -0.1, "Cl2": -0.5, "Cl3": -0.46, "Cl4": -0.67, "Si5": 1.78, "H6": -0.59, "H7": -0.52, "H8": -0.64}, "work_function_eV": {"clean": 4.84, "with_it": 5.13}, "d_band_centre_of_the_bonded_atoms_when_clean_eV": -2.06, "largest_move_of_a_slab_atom_Å": 0.32, "wavenumbers_cm-1": "173i 60 77 80 100 110 118 128 135 147 208 220 275 281 328 410 503 536 615 870 1024 1495 1641 2168", "structure_Å": "Rh1 0.00 0.00 1.67; Cl2 1.68 -1.74 2.01; Cl3 -1.87 1.38 1.92; Cl4 1.96 1.68 2.39; Si5 0.27 -4.09 1.34; H6 -0.12 -3.69 2.71; H7 1.18 -5.43 1.54; H8 -1.42 -5.02 1.55; Rh(s) -0.52 0.99 -0.87; Rh(s) 1.46 -0.97 -0.58; Si(s) 1.66 1.38 0.26; Si(s) -0.92 -1.30 0.13; Rh(s) -3.19 2.05 -0.41; Rh(s) -0.20 -3.46 -0.82; Rh(s) 1.82 -5.33 -0.23; Si(s) -2.12 -4.71 0.15"}}, "notes": ["Past the top further bonds part, to give RhCl2* + SiH2Cl* + H*, so the path doesn't end at the equation's products, and any backward rate follows only from detailed balance.", "In rev-vdW-DF2, r²SCAN+rVV10, optB88-vdW the top lies below the reactants or the products, so the barrier is only the rise to the higher of those."], "run_times": ["a search for a fragment's poses with the learned potential PET-MAD (100 atoms): 780 s on 16 vCPUs (AMD EPYC).", "a search for a step's saddles with the learned potential PET-MAD (104 atoms): 2,989 s on 16 vCPUs (AMD EPYC).", "rev-vdW-DF2 search for a saddle and its ends in our DFT code, with the learned potential PET-MAD choosing the steps, 2 runs (104 atoms): 503 to 578 s each on 16 vCPUs (AMD EPYC).", "rev-vdW-DF2 relaxation of a slab in our DFT code (96 atoms): 34 s on 16 vCPUs (AMD EPYC).", "rev-vdW-DF2 single point on a slab in our DFT code, with a search for lower electronic states, 3 runs (96 to 104 atoms): 20 to 675 s each on 16 vCPUs (AMD EPYC, Intel Xeon).", "r²SCAN+rVV10 single point on a slab in our DFT code, with a search for lower electronic states, 2 runs (96 to 104 atoms): 98 to 130 s each on 16 vCPUs (AMD EPYC).", "optB88-vdW single point on a slab in our DFT code, with a search for lower electronic states, 2 runs (96 to 104 atoms): 34 s each on 16 vCPUs (AMD EPYC).", "RPBE single point on a slab in our DFT code, with a search for lower electronic states, 2 runs (96 to 104 atoms): 19 to 25 s each on 16 vCPUs (AMD EPYC).", "searches for saddles and their ends with a learned potential, and not DFT (104 atoms): 13 s on one shared H100.", "rev-vdW-DF2 force constants of an adsorbate by finite differences in our DFT code, 2 runs (104 atoms): 353 to 415 s each on 16 vCPUs (AMD EPYC)."]}